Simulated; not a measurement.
{"formula": "Cs2HgI4", "space_group": "P2_1/m", "property": "Bader charges", "method": {"name": "r²SCAN+rVV10, with Bader's analysis of the density", "program": "our DFT code", "known_error": "In our tests on over 100 crystals, our DFT code's and VASP's mean charges of an element differed by 0.01 e in the median, and by about 0.3 e at most, in perchlorates, where our DFT code's match a calculation with all the electrons."}, "notes": ["Sites are numbered by element in the order of the structure's list, and are given only where an element's atoms differ by 0.05 e or more.", "A Bader charge is not an oxidation state: in a salt it's usually smaller, and in an alloy it also counts how the atoms share the space.", "Our own script averages the atoms' charges, and gives any maximum of the density on a bond between two like atoms of a non-metal or metalloid to those atoms.", "The values leave out spin–orbit coupling.", "The remaining notes are on the crystal's structure and ground state.", "A measured crystal that otherwise matches it is reported with a distortion to a lower symmetry, which the calculated one lacks.", "The gap of a halide in r²SCAN+rVV10 is typically 25 to 35% too narrow, by our tests.", "With spin–orbit coupling a gap in r²SCAN+rVV10 is usually too narrow, so it needn't be nearer the real one than the gap without."], "structure": {"cell": {"a": 7.735, "b": 8.29, "c": 11.008, "beta": 110.67}, "sites": [["Cs", "2e", 0.1935, 0.25, 0.0357], ["Cs", "2e", 0.2991, 0.25, 0.5915], ["Hg", "2e", 0.8126, 0.25, 0.222], ["I", "2e", 0.5779, 0.25, 0.3635], ["I", "2e", 0.6376, 0.25, 0.9469], ["I", "4f", 0.0514, 0.5169, 0.2863]], "relaxed_in": "r²SCAN+rVV10", "starting_structure": "a calculated one from the Materials Project"}, "values": {"mean_charges_e": {"Cs": 0.83, "Hg": 0.4, "I": -0.52}, "charges_of_unlike_sites_e": {"I1": -0.5, "I2": -0.55, "I3": -0.51}, "mean_basin_volumes_Å3": {"Cs": 41.5, "Hg": 27.5, "I": 54.8}}, "ground_state": {"method": "r²SCAN+rVV10", "program": "our DFT code", "energy_above_hull_meV_per_atom": 0, "magnetic_order": "none"}, "run_times": {"this_property": ["Our DFT code, r²SCAN+rVV10 single point with Bader charges (14 atoms, 72 k-points): 17 s on 16 vCPUs (AMD EPYC)."]}}